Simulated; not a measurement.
{"formula": "LaCuMgS3", "space_group": "P2_1/m", "property": "spin–orbit splittings at the band edges", "method": {"name": "r²SCAN with spin–orbit coupling", "program": "dft", "known_error": "In our tests on 11 semiconductors with no atom heavier than tellurium, r²SCAN's split-off energies were typically 5% under the measured ones (in Carrier and Wei, arXiv:cond-mat/0403409), while its gaps are usually too narrow, and its spin splittings have had only one test against measurement (Sakano et al., arXiv:1205.3005)."}, "notes": ["The bands, and so the gap, were made self-consistent with spin–orbit coupling, with no atom moved.", "The crystal has an inversion, which with time reversal keeps every level twofold, so no band's spins are split.", "Coordinates of k are in the reciprocal axes of the conventional cell.", "The remaining notes are on the crystal's structure and ground state.", "r²SCAN puts Cu's and Ag's filled d levels too high, so such a compound's gap is typically 0.6 to 1.1 eV too narrow, and can close."], "structure": {"cell": {"a": 7.75, "b": 3.856, "c": 8.383, "beta": 103.92}, "sites": [["La", "2e", 0.1933, 0.25, 0.2411], ["Cu", "2e", 0.0847, 0.25, 0.585], ["Mg", "2e", 0.662, 0.25, 0.1538], ["S", "2e", 0.1021, 0.25, 0.8639], ["S", "2e", 0.5645, 0.25, 0.8417], ["S", "2e", 0.7679, 0.25, 0.4789]], "relaxed_in": "r²SCAN", "starting_structure": "a calculated one from the Alexandria database"}, "values": {"r²SCAN_gap_without_the_coupling_eV": 1.1, "r²SCAN_gap_with_the_coupling_eV": 1.1, "valence_top_at": "Γ", "conduction_bottom_at": "zone-boundary point k = (0, 0, 0.5)", "valence_spin_splitting_meV": 0, "valence_spin_splitting_coefficient_α_eV_Å": 0, "conduction_spin_splitting_meV": 0, "conduction_spin_splitting_coefficient_α_eV_Å": 0}, "ground_state": {"method": "r²SCAN", "program": "dft", "energy_above_hull_meV_per_atom": 38, "magnetic_order": "none"}, "notes_on_the_results": {"notes": ["Without the coupling, neither edge is a threefold level that lies clear of the other bands, so no split-off energy is given."]}, "run_times": {"this_property": ["r²SCAN+SOC single point with band energies (12 atoms, 36 k-points, with a search for the band edges over many further k-points): 18 s on 16 vCPUs (AMD EPYC)."]}}